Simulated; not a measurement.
{"material": "amorphous Sn₆₇Si₂₀Mg₁₃ oxide", "family": "amorphous oxide semiconductors", "design": {"base": "Sn", "second": "Si", "second_percent": 20, "third": "Mg", "third_percent": 13, "fourth": null, "fourth_percent": 0}, "nominal_atomic_percent": {"Mg": 4.53, "O": 65.16, "Si": 6.97, "Sn": 23.34}, "method": "One cell of this glass, which learned potentials quenched from the melt and DFT then relaxed. One cell's values scatter about the glass's. Springs kept the hot anions from pairing. So fast a quench leaves more disorder than a real glass has, and the composition may really crystallise or unmix. VASP then calculated the cells in r²SCAN+rVV10 at one k-point, without spin. A cell counts as relaxed if no force is over 0.15 eV/Å. A learned potential proposes how the ions follow a strain or a field, and directions in which it slides are pinned. That can leave one cell's modulus a fifth too high. The moduli are Voigt's averages, an upper bound. Neighbours are counted within 1.32 times the cation's usual distance to its three nearest anions, and their means are over the cations. The mean bond length averages each kind of bond's median. The formation energy is from the elements' crystals and molecules, whose runs had their own cutoff and k-meshes, with no correction. The electrons' responses are plain r²SCAN's. The spectrum is of independent electrons on a finer mesh, with the empty bands raised by HSE06's shift. Tauc's line is fitted where α is 30,000 to 200,000 per cm, and no gap is given where it ends well below the cells' lowest transitions. The index is at 633 nm, from ε∞ in a finite field, with that spectrum's dispersion.", "check_against_measurements": {"summary": "Against measurements on dense films and bulk glasses of oxides and oxynitrides, this method's mean error, and its root-mean-square error in a change, were: density 1% low and 5% (45 cases); Young's modulus 18% low and 21% (29 cases); index 1% high and 3% (34 cases); dielectric constant κ 3% low and 37% (76 cases); Tauc gap 13% low and 23% (31 cases, and 1 with no value). Over amorphous materials of all sorts, they were 1% high and 2% for 50 bond lengths, and 1% high and 13% for 53 coordination numbers. No formation energy or thermal conductivity was compared.", "properties": {"density": {"bar": "met", "least_change_taken_as_resolved": "12%"}, "Young's modulus": {"bar": "missed, with an error in a change of 21% (23% among films), against a bar of 11% and 64% for predicting no change", "least_change_taken_as_resolved": "26%"}, "refractive index": {"bar": "missed, with an error in a change of 4.1% among films, against a bar of 3.5% and 19% for predicting no change", "least_change_taken_as_resolved": "7%"}, "dielectric constant κ": {"bar": "missed, with an error in a change of 37% (45% among films), against a bar of 15% and 90% for predicting no change", "least_change_taken_as_resolved": "57%"}, "mean bond length": {"bar": "missed, with an error in a change of 2.7% among films, against a bar of 2% and 22% for predicting no change", "least_change_taken_as_resolved": "4%"}, "mean coordination number": {"bar": "missed, with an error in a change of 13% (15% among films), against a bar of 10% and 69% for predicting no change", "least_change_taken_as_resolved": "17%"}}}, "atoms_in_the_cell": {"Mg": 5, "O": 65, "Si": 7, "Sn": 23}, "density_g_per_cm3": 5.276, "youngs_modulus_gpa": 116.195, "mean_coordination": 5.314, "mean_bond_length_angstrom": 1.993, "formation_energy_ev_per_atom": -2.078, "static_dielectric_constant": 10.526, "refractive_index": 1.899, "tauc_gap_ev": 2.975, "bulk_modulus_gpa": 82.908, "shear_modulus_gpa": 45.876, "electronic_dielectric_constant": 3.468, "hse06_gap_between_levels_at_gamma_ev": 2.649, "failures": [], "structure_from_the_learned_potential": {"cubic_cell_side_angstrom": 10.904, "positions_angstrom": {"Mg": [[6.207, 4.414, 0.254], [10.714, 1.29, 5.531], [4.213, 10.631, 0.578], [9.424, 9.802, 6.859], [3.544, 6.639, 4.286]], "O": [[7.811, 7.33, 7.586], [8.991, 10.272, 0.191], [3.714, 5.928, 2.18], [5.257, 8.374, 8.615], [9.833, 6.476, 9.852], [8.203, 2.417, 7.983], [6.169, 0.298, 9.016], [1.371, 1.635, 4.008], [10.638, 6.166, 6.559], [5.449, 6.259, 10.817], [10.295, 8.982, 8.533], [8.192, 10.267, 2.767], [0.656, 8.114, 0.353], [2.534, 3.312, 5.637], [2.907, 9.29, 8.085], [3.936, 1.169, 9.966], [6.071, 3.197, 6.153], [3.17, 6.624, 8.432], [9.495, 2.361, 10.583], [5.66, 5.451, 8.081], [7.741, 8.189, 10.32], [9.757, 2.244, 2.58], [2.805, 3.75, 3.066], [5.491, 9.24, 0.692], [1.933, 0.624, 6.796], [2.394, 10.139, 4.201], [0.299, 2.985, 6.776], [0.643, 8.146, 3.956], [8.01, 5.007, 6.473], [10.671, 4.521, 1.433], [4.948, 6.116, 5.603], [1.26, 2.192, 9.198], [0.456, 4.049, 3.946], [0.617, 9.291, 6.258], [10.266, 4.269, 8.916], [8.992, 4.547, 3.536], [3.238, 8.263, 10.46], [10.359, 0.543, 7.606], [2.387, 5.768, 5.697], [4.569, 10.793, 6.254], [10.819, 10.407, 2.316], [6.993, 2.171, 3.476], [3.006, 8.209, 5.465], [7.911, 5.023, 1.068], [5.102, 3.635, 1.744], [6.776, 5.415, 4.061], [9.601, 10.424, 4.901], [5.995, 8.586, 5.762], [4.068, 1.81, 4.194], [8.825, 2.052, 5.212], [4.242, 8.189, 3.21], [7.61, 10.576, 6.496], [0.982, 1.439, 1.06], [2.862, 4.017, 0.417], [7.767, 5.061, 9.334], [3.434, 1.221, 1.695], [9.19, 7.887, 1.768], [1.425, 10.335, 10.042], [5.94, 1.029, 0.697], [3.52, 3.711, 8.109], [6.67, 7.518, 2.169], [5.991, 2.969, 9.738], [5.78, 10.758, 3.611], [8.503, 7.491, 4.363], [2.598, 9.728, 1.383]], "Si": [[3.61, 4.343, 1.819], [1.604, 8.893, 5.041], [2.687, 2.603, 4.202], [1.871, 9.091, 0.084], [10.252, 3.77, 2.816], [5.601, 1.415, 10.02], [3.598, 8.089, 8.827]], "Sn": [[10.055, 2.287, 8.539], [9.471, 4.602, 10.759], [5.922, 10.031, 7.388], [2.289, 2.382, 7.426], [8.102, 6.234, 2.721], [1.108, 10.154, 8.035], [9.903, 0.942, 1.108], [5.273, 1.696, 2.623], [6.581, 6.881, 9.255], [6.774, 3.727, 7.928], [4.788, 7.479, 1.422], [9.81, 8.41, 10.375], [3.859, 5.382, 7.071], [6.889, 6.762, 5.671], [9.789, 8.984, 3.461], [7.423, 9.198, 1.222], [7.712, 0.439, 4.544], [9.313, 5.861, 7.937], [7.559, 3.624, 4.852], [2.407, 2.181, 10.828], [4.452, 9.567, 4.685], [1.768, 0.245, 2.59], [0.752, 4.708, 5.744]]}}, "structure_relaxed_by_dft": {"cubic_cell_side_angstrom": 10.877, "positions_angstrom": {"Mg": [[6.196, 4.404, 0.249], [10.696, 1.278, 5.519], [4.187, 10.597, 0.541], [9.392, 9.754, 6.849], [3.529, 6.617, 4.273]], "O": [[7.791, 7.332, 7.566], [8.972, 10.257, 0.18], [3.7, 5.915, 2.178], [5.238, 8.345, 8.59], [9.814, 6.46, 9.84], [8.18, 2.409, 7.968], [6.167, 0.269, 8.999], [1.357, 1.631, 4.002], [10.602, 6.159, 6.528], [5.431, 6.243, 10.8], [10.273, 8.937, 8.526], [8.181, 10.265, 2.75], [0.654, 8.077, 0.37], [2.556, 3.297, 5.628], [2.897, 9.281, 8.079], [3.935, 1.17, 9.916], [6.04, 3.182, 6.13], [3.14, 6.602, 8.417], [9.471, 2.361, 10.553], [5.64, 5.437, 8.072], [7.716, 8.173, 10.299], [9.708, 2.241, 2.583], [2.798, 3.731, 3.049], [5.469, 9.225, 0.686], [1.917, 0.604, 6.765], [2.382, 10.116, 4.197], [0.307, 2.97, 6.752], [0.65, 8.108, 3.943], [7.993, 4.997, 6.456], [10.652, 4.506, 1.421], [4.935, 6.104, 5.599], [1.261, 2.172, 9.165], [0.466, 4.041, 3.936], [0.605, 9.257, 6.248], [10.255, 4.264, 8.876], [8.98, 4.556, 3.535], [3.234, 8.233, 10.444], [10.319, 0.528, 7.6], [2.37, 5.755, 5.695], [4.558, 10.797, 6.243], [10.795, 10.377, 2.308], [6.972, 2.181, 3.465], [3.009, 8.188, 5.469], [7.896, 5.016, 1.066], [5.091, 3.624, 1.731], [6.746, 5.411, 4.039], [9.588, 10.405, 4.891], [5.972, 8.574, 5.746], [4.048, 1.767, 4.16], [8.807, 2.064, 5.211], [4.226, 8.171, 3.208], [7.589, 10.55, 6.473], [0.97, 1.452, 1.06], [2.856, 4.011, 0.397], [7.748, 5.05, 9.313], [3.426, 1.211, 1.663], [9.173, 7.871, 1.762], [1.422, 10.311, 10.038], [5.939, 1.013, 0.691], [3.525, 3.686, 8.097], [6.651, 7.514, 2.162], [5.984, 2.96, 9.713], [5.774, 10.723, 3.587], [8.487, 7.482, 4.358], [2.598, 9.694, 1.396]], "Si": [[3.599, 4.335, 1.804], [1.602, 8.863, 5.035], [2.681, 2.591, 4.19], [1.866, 9.055, 0.1], [10.228, 3.764, 2.807], [5.604, 1.403, 9.987], [3.584, 8.066, 8.807]], "Sn": [[10.036, 2.284, 8.512], [9.452, 4.589, 10.723], [5.905, 10.001, 7.367], [2.308, 2.352, 7.4], [8.083, 6.227, 2.711], [1.09, 10.124, 8.024], [9.871, 0.945, 1.111], [5.264, 1.682, 2.598], [6.563, 6.864, 9.241], [6.751, 3.715, 7.904], [4.766, 7.468, 1.422], [9.785, 8.387, 10.372], [3.847, 5.364, 7.062], [6.871, 6.754, 5.655], [9.776, 8.958, 3.455], [7.396, 9.197, 1.217], [7.7, 0.452, 4.532], [9.292, 5.867, 7.922], [7.539, 3.629, 4.835], [2.404, 2.173, 10.794], [4.433, 9.559, 4.671], [1.765, 0.249, 2.583], [0.741, 4.694, 5.733]]}}, "run_times": ["melt and quench on the learned potential PET-MAD-S 1.6 (with VASP's single points, to correct its pressure), 6 runs (98 to 103 atoms): 1,680 to 4,875 s each on 16 vCPUs (AMD EPYC, Intel Xeon).", "r²SCAN+rVV10 relaxation in VASP, 6 runs (98 to 103 atoms): 300 to 751 s each on 16 vCPUs (AMD EPYC, Intel Xeon).", "r²SCAN response to a field in VASP, 4 runs (98 to 101 atoms): 1,295 to 2,296 s each on 16 vCPUs (AMD EPYC, Intel Xeon).", "r²SCAN+rVV10 force constants in VASP, 4 runs (98 to 101 atoms): 768 to 852 s each on 16 vCPUs (AMD EPYC).", "r²SCAN+rVV10 elastic constants in VASP, 6 runs (98 to 103 atoms): 852 to 1,783 s each on 16 vCPUs (AMD EPYC, Intel Xeon).", "HSE06 levels in VASP, 4 runs (98 to 101 atoms): 150 to 380 s each on 16 vCPUs (AMD EPYC, Intel Xeon).", "r²SCAN optical spectrum in VASP, 4 runs (98 to 101 atoms): 1,313 to 1,948 s each on 16 vCPUs (AMD EPYC, Intel Xeon).", "r²SCAN response to a field in VASP (again, by damped steps, as the Born charges had missed their sum rule) (101 atoms): 5,151 s on 16 vCPUs (AMD EPYC)."]}